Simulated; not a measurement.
{"formula": "C8H12F6N4O6S2Zn", "space_group": "P-1", "property": "refractive index and optical absorption", "method": {"name": "r²SCAN+rVV10 by independent particles, moved to HSE06's gap, without excitons, local fields, phonons or spin–orbit coupling", "program": "dft", "known_error": "In our tests on 54 crystals with direct gaps over 1.2 eV, it missed the refractive index measured below the gap by 3% on average, while Abbe numbers were about a quarter too high, and absorption near the edge was often only half the measured."}, "notes": ["Local fields would lower the index and the absorption most for light polarised perpendicular to its chains.", "The onsets share the error of HSE06's gap. In our tests on 19 crystals other than halides to which it gave over 6 eV, HSE06 missed the measured gap, mostly an edge of absorption, by 0.65 eV on average, and was usually too narrow.", "Coordinates of k are in the reciprocal axes of the conventional cell.", "The remaining notes are on the crystal's structure and ground state.", "The gap in r²SCAN+rVV10 is typically 20 to 30% too narrow, by our tests."], "structure": {"cell": {"a": 8.858, "b": 9.444, "c": 10.951, "alpha": 97.14, "beta": 111.55, "gamma": 96.44}, "sites": [["Zn", "1a", 0, 0, 0], ["Zn", "1c", 0, 0.5, 0], ["C", "2i", 0.0279, 0.2896, 0.6338], ["C", "2i", 0.1027, 0.128, 0.7906], ["C", "2i", 0.196, 0.0982, 0.6109], ["C", "2i", 0.2447, 0.3931, 0.369], ["C", "2i", 0.3315, 0.3921, 0.0568], ["C", "2i", 0.3522, 0.8925, 0.3259], ["C", "2i", 0.3846, 0.5348, 0.8003], ["C", "2i", 0.4924, 0.2042, 0.1176], ["O", "2i", 0.0192, 0.608, 0.8407], ["O", "2i", 0.0336, 0.7812, 0.696], ["O", "2i", 0.1265, 0.1855, 0.1631], ["O", "2i", 0.149, 0.6846, 0.1467], ["O", "2i", 0.2197, 0.9067, 0.071], ["O", "2i", 0.4237, 0.7495, 0.1413], ["N", "2i", 0.0982, 0.0923, 0.8873], ["N", "2i", 0.1096, 0.1703, 0.6848], ["N", "2i", 0.2047, 0.4272, 0.0044], ["N", "2i", 0.4751, 0.3557, 0.1094], ["H", "2i", 0.0085, 0.6542, 0.2915], ["H", "2i", 0.0795, 0.7527, 0.4582], ["H", "2i", 0.1136, 0.3642, 0.6118], ["H", "2i", 0.1193, 0.0808, 0.5047], ["H", "2i", 0.2184, 0.995, 0.6424], ["H", "2i", 0.3125, 0.1668, 0.6301], ["H", "2i", 0.2767, 0.5542, 0.821], ["H", "2i", 0.3633, 0.5445, 0.6971], ["H", "2i", 0.3844, 0.1329, 0.0435], ["H", "2i", 0.4108, 0.4274, 0.8169], ["H", "2i", 0.398, 0.8147, 0.9007], ["H", "2i", 0.4944, 0.8153, 0.783], ["S", "2i", 0.058, 0.2837, 0.2344], ["S", "2i", 0.2795, 0.7972, 0.1515], ["F", "2i", 0.2014, 0.4912, 0.4438], ["F", "2i", 0.2338, 0.9496, 0.3521], ["F", "2i", 0.3302, 0.3086, 0.4479], ["F", "2i", 0.3433, 0.4637, 0.3209], ["F", "2i", 0.4041, 0.7991, 0.408], ["F", "2i", 0.4774, 1, 0.3515]], "relaxed_in": "r²SCAN+rVV10", "starting_structure": "a measured one from the Crystallography Open Database"}, "values": {"refractive_index_at_long_wavelengths": 1.55, "electronic_permittivity": 2.41, "refractive_index_at_589_nm": 1.57, "refractive_index_at_589_nm_by_polarisation": {"at 40° from b": 1.5, "at 24° from a": 1.58, "at 50° from b": 1.61}, "birefringence_at_long_wavelengths": 0.107, "birefringence_at_589_nm": 0.114, "abbe_number": 61, "onset_of_direct_absorption_at_1_per_μm_eV": 6.6, "onset_above_band_gap_eV": 0.35, "onset_of_direct_absorption_at_10_per_μm_eV": 7.33, "direct_absorption_at_589_nm_per_μm": 0, "efficiency_of_an_ideal_solar_cell_0.5_μm_thick_by_direct_absorption_percent": 0.0}, "ground_state": {"method": "r²SCAN+rVV10", "program": "dft", "energy_above_hull_meV_per_atom": 325, "magnetic_order": "none"}, "notes_on_the_results": {"notes": ["Every transition is moved up by 1.17 eV, which makes the least direct gap 6.25 eV, as in HSE06. That is also its band gap, to within 0.02 eV.", "The transition across r²SCAN+rVV10's least direct gap, at a point near k = (0.46, 0.13, −0.29), is weak: its Kane energy 2|p|²/m is 0.02 eV, as a mean over polarisations. The first transition at that point whose mean Kane energy is 1 eV or more lies 1.21 eV higher.", "Direct absorption that is under 1 per μm, but can still matter in a thick piece, begins at the least direct gap of 6.25 eV.", "Some polarisation reaches 1 per μm at 6.42 eV, and at 7.27 eV all of them do, a spread of 0.85 eV. The first polarisation lies at 27° from a and the last at 30° from b, 89° apart. In between, the strongest absorption falls back to 0.16 per μm, at 6.97 eV.", "Up to 13 eV, the mean ε₂, smoothed by 0.1 eV, has peaks of 1.9 at 7.9 eV, 2.1 at 9.0 eV and 2.4 at 10.8 eV.", "The remaining notes are on the crystal's structure and ground state.", "Its volume ends 6% smaller than in the measured structure from which it began. The calculation leaves out thermal and zero-point expansion."]}, "run_times": {"this_property": ["HSE06 single point with band energies (78 atoms, 8 k-points, bands at 7 k-points): 65 s on 32 vCPUs (AMD EPYC).", "r²SCAN+rVV10 single point with independent-particle optics (78 atoms, 24 k-points, 362 bands, k·p interpolation between the k-points): 82 s on 16 vCPUs (AMD EPYC).", "r²SCAN+rVV10 single point with independent-particle optics (78 atoms, 24 k-points, 1 k-point for the optics, 130 empty bands): 68 s on 16 vCPUs (AMD EPYC).", "Together these used 75 vCPU-minutes."]}}